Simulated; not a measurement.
{"molecule": "Nb(NEt2)2", "what": "How bis(diethylamido)niobium ionises, takes up an electron and breaks into ions, in the gas", "formula": "C8H20N2Nb", "ligands": {"NEt2": "diethylamido"}, "about": "Each species is calculated as one molecule in vacuum, in its lowest form found. Molecules are chosen to fill series, and some have never been made.", "series": ["The ions of M(NEt2)2, in the gas", "The ions of NbX2, in the gas", "The ions of Nb(NEt2)ₙ, in the gas", "Ions by the loss of NEt2 from M(NEt2)2, in the gas", "Ions by the loss of X from NbX2, in the gas", "Ions by the loss of NEt2 from Nb(NEt2)ₙ, in the gas"], "method": {"program": "PySCF 2.15.1, with density fitting. Our own code converges most of its orbitals, by direct minimisation, moves the atoms, and does some of its sums in a faster order.", "structures": "Relaxed in ωB97X-D3(BJ) and def2-TZVP (def2-SVP on C and H past 12 atoms), with core potentials beyond Kr, and with diffuse s and p functions for an anion. Differences of its forces gave the harmonic vibrations. Hirshfeld's charges and spins rest on spherical, spin-restricted Hartree–Fock atoms in their ground configurations, with fractional fillings.", "search": "A neutral's shapes, conformers and spins were searched with the learned potential OrbMol-v2, and then with DFT. Each ion was relaxed in its likely spins, first in def2-SVP, from the neutral's structure, from forms that the potential proposed and, with up to 8 atoms, from stretched and bent ones. It's the lowest form that any start reached, even if its bonds changed. Other isomers weren't searched for, and may lie lower. For Nb(NEt2)⁺, a low form with other bonds that the search had passed over was then tried in ωB97M-V. Whatever its spin, such a further form is given only if, with the shared terms, it's over 0.05 eV below the first in ωB97M-V, and below it in another functional too.", "energies": "Differences of single points on those structures, with all electrons and scalar relativity (X2C), in x2c-TZVPPall with diffuse s, p and d functions (on H, x2c-TZVPall with a diffuse s). Each electronic state is the lowest found in ωB97X-D3(BJ), and the other methods start from it. Open shells are unrestricted, and so is a singlet where that was found to lower it. The main method is ωB97M-V, whose VV10 term is added after convergence, and B2GP-PLYP is a double hybrid. Each species has the spin that is lowest in ωB97M-V, unless all three other functionals put another lower. PBE0, and r²SCAN more so, tend to spread a hole or an extra electron too widely, which makes such ions too stable. An anion counts only if it holds its electron, in ωB97M-V and at its own structure, since the energy of one that doesn't depends on the basis.", "shared_terms": "Every method's value includes the same spin–orbit shift, from two-component X2C with Boettger's screening, in a split-valence basis, with 30% exact and 70% non-collinear Slater exchange, whose spin part is scaled where a transition metal's spin would otherwise change. In tests that scaling itself lowered a state by up to 0.14 eV (2% of an ionisation energy), and which states had it isn't recorded. The shift can also miss much of a degenerate level's lowering, which matters most in small radicals of heavy metals. Adiabatic values and thresholds are for 0 K, with the same unscaled zero-point energies. Vertical ones have none. An affinity is positive where the anion lies below the neutral.", "neutrals_whose_search_was_refined_in_PBE0-D3(BJ)_in_dft": ["NEt2"]}, "checks_against_measurements": ["On 24 measured vertical ionisation energies of transition metals' compounds (d⁰ and d¹⁰ halides and oxides, metallocenes and two carbonyls), ωB97M-V is off by a mean of 0.22 eV (2.3%), which passes the limit of 5% that was set beforehand, as do its trends. It had no case like this one, so this counts as unchecked.", "On 23 measured adiabatic ionisation energies of transition metals' compounds (small oxides, carbonyls, Cp compounds and three monofluorides), ωB97M-V is off by a mean of 0.22 eV (2.9%), which passes the limit of 5% that was set beforehand, as do its trends. It had no case like this one, so this counts as unchecked.", "On 36 measured adiabatic electron affinities of transition metals' compounds (mostly oxides and carbonyls, with only two halides), ωB97M-V is off by a mean of 0.20 eV (9.8%), which passes the limit of 12% that was set beforehand, as do its trends. It had no case like this one, so this counts as unchecked.", "On 14 measured vertical detachment energies (two thirds of them of metal halides' closed-shell anions), ωB97M-V is off by a mean of 0.13 eV (2.7%), but that is too few to judge. It gave no value for 1 more. Its mean signed error is -2.0%, and its largest is 0.22 eV. Its differences between related molecules are 17% off, and 5 of the 5 that are clearly not zero have the right sign. The other methods' mean errors are PBE0-D3(BJ) 11.1% on 14, r²SCAN-D4 15.0% on 14, B2GP-PLYP-D3(BJ) 5.4% on 14, CCSD(T) 1.2% on 14.", "On 16 measured thresholds of dissociative ionisation (of halomethanes, three hydrides and three carbonyls), ωB97M-V is off by a mean of 0.25 eV (2.1%), which passes the limit of 3% that was set beforehand, as do its trends. It had no case like this one, so this counts as unchecked.", "Vertical affinities and the other thresholds have no check of their own."], "check_of_the_search": "120 of these molecules, of up to 25 atoms, were drawn at random and calculated again from other starts, with twice the search. Of 63 main-group ones, 59 kept their ionisation energies and adiabatic affinity within 0.05 eV (about 0.5% of an ionisation energy), and in 1 a value changed by over 0.2 eV or only one search found the ion. Of 57 with a transition metal, 54 kept their ionisation energies and adiabatic affinity within 0.05 eV (about 0.5% of an ionisation energy), and in none a value changed by over 0.2 eV or only one search found the ion.", "check_in_a_second_code": "Psi4 1.11 repeated ωB97M-V's single points for 56 small molecules drawn at random, from its own first guess and with no search for the electronic state. Of 99 adiabatic ionisation energies and affinities, 88 agree within 0.02 eV (about 0.2% of an ionisation energy, or 1% of an affinity), and 9 differ by over 0.1 eV. In 8 of those Psi4's total energies are the higher, as they would be if it stopped in a higher state. The median difference is 0.3 meV. ", "doubts": ["Some of these results are doubtful; see the notes after them."], "ionisation": {"vertical_ionisation_energy": {"eV": {"ωB97M-V": 5.9, "PBE0-D3(BJ)": 5.86, "r²SCAN-D4": 5.77, "B2GP-PLYP-D3(BJ)": 5.74}, "agreement": "They agree on its sign, and span 0.16 eV (3% of ωB97M-V's).", "of_which_eV": {"spin–orbit": 0.0}}, "adiabatic_ionisation_energy": {"the_ion_is": "rearranged", "eV": {"ωB97M-V": 5.47, "PBE0-D3(BJ)": 5.47, "r²SCAN-D4": 5.42, "B2GP-PLYP-D3(BJ)": 5.36}, "agreement": "They agree on its sign, and span 0.11 eV (2% of ωB97M-V's).", "of_which_eV": {"zero-point": 0.06, "spin–orbit": 0.0}}, "the_ion's_relaxation_from_the_neutral's_structure_in_ωB97M-V_eV": -0.5, "the_orbital_that_is_emptied_in_ωB97M-V": {"percent_on": {"Nb 4d": 86, "N 2p": 7, "beyond the free atoms' filled and partly filled shells": 4}, "rms_radius_Å": 1.5, "without_that_electron_it_is_a": "triplet"}, "notes": ["Nb(NEt2)2⁺ has 1 new Nb–C contact at a bonding distance (2.66 Å).", "A spectrum is unlikely to show the adiabatic value, since that form is so unlike the neutral, and a barrier may lie between them.", "In the search's def2-SVP, the lowest form with the neutral's bonds is a triplet 0.1 eV higher, which may not be a minimum."]}, "attachment": {"vertical_electron_affinity": {"eV": {"ωB97M-V": 0.23, "PBE0-D3(BJ)": 0.06, "r²SCAN-D4": 0.04, "B2GP-PLYP-D3(BJ)": -0.05}, "agreement": "They leave its sign open, as one is within 0.05 eV of zero, and span 0.28 eV (122% of ωB97M-V's).", "of_which_eV": {"spin–orbit": 0.0}}, "adiabatic_electron_affinity": {"eV": {"ωB97M-V": 0.32, "PBE0-D3(BJ)": 0.11, "r²SCAN-D4": 0.1, "B2GP-PLYP-D3(BJ)": 0.02}, "agreement": "They leave its sign open, as one is within 0.05 eV of zero, and span 0.30 eV (94% of ωB97M-V's).", "of_which_eV": {"zero-point": 0.06, "spin–orbit": 0.0}}, "anion's_vertical_detachment_energy": {"eV": {"ωB97M-V": 0.3, "PBE0-D3(BJ)": 0.11, "r²SCAN-D4": 0.08, "B2GP-PLYP-D3(BJ)": 0.02}, "agreement": "They leave its sign open, as one is within 0.05 eV of zero, and span 0.28 eV (93% of ωB97M-V's).", "of_which_eV": {"spin–orbit": 0.0}}, "the_ion's_relaxation_from_the_neutral's_structure_in_ωB97M-V_eV": -0.03, "the_extra_electron's_orbital_in_the_relaxed_anion_in_ωB97M-V": {"percent_on": {"Nb 5s": 57, "Nb 4d": 30, "beyond the free atoms' filled and partly filled shells": 7}, "rms_radius_Å": 2.8, "without_that_electron_it_is_a": "quartet"}}, "breaking": {"a_threshold_is": "The least energy that an electron has to bring, for two parts at rest in their lowest forms. An ion can appear later than that, since no barrier or rate of breaking is calculated, and attachment happens only at the molecule's resonances, which aren't calculated either. A negative threshold means that the step gives out energy. To break a bond into neutrals or an ion pair, an electron usually has to excite the molecule first, which can take several eV more than the energy given. Only the breaks that are listed were calculated, and another, such as one within a ligand or the loss of H2 or HX, may need less.", "breaks": [{"parts": [{"species": "Nb(NEt2)", "name": "(diethylamido)niobium", "spins": {"Nb(NEt2)": "quintet", "Nb(NEt2)⁺": "quartet", "Nb(NEt2)⁻": "quartet"}, "in_ωB97M-V_eV": {"adiabatic ionisation energy, to Nb(NEt2)⁺ (rearranged)": 5.56, "adiabatic electron affinity": 0.6}, "notes": ["Nb(NEt2)⁺ has 2 new Nb–C contacts at a bonding distance (2.71, 2.73 Å).", "In the search's def2-SVP, the lowest form with the neutral's bonds is a sextet 2.1 eV higher, which may not be a minimum."]}, {"species": "NEt2", "name": "diethylaminyl radical", "spins": {"NEt2": "doublet", "NEt2⁺": "singlet", "NEt2⁻": "singlet"}, "in_ωB97M-V_eV": {"adiabatic ionisation energy, to NEt2⁺ (rearranged)": 5.09, "adiabatic electron affinity": 0.66}, "notes": ["NEt2⁺ has 1 stretched or broken C–H bond (1.97 Å) and 1 new N–H contact at a bonding distance (1.02 Å).", "In the search's def2-SVP, the lowest form with the neutral's bonds is a triplet 3.6 eV higher, which may not be a minimum."]}], "thresholds": [{"bond dissociation energy at 0 K": "Nb(NEt2)2 → Nb(NEt2) + NEt2", "eV": {"ωB97M-V": 3.67, "PBE0-D3(BJ)": 3.55, "r²SCAN-D4": 3.46, "B2GP-PLYP-D3(BJ)": 3.84}, "agreement": "They agree on its sign, and span 0.38 eV (10% of ωB97M-V's).", "of_which_eV": {"zero-point": -0.1, "spin–orbit": 0.0}}, {"dissociative ionisation": "e⁻ + Nb(NEt2)2 → Nb(NEt2)⁺ (rearranged) + NEt2 + 2 e⁻", "eV": {"ωB97M-V": 9.22, "PBE0-D3(BJ)": 9.24, "r²SCAN-D4": 9.21, "B2GP-PLYP-D3(BJ)": 9.42}, "agreement": "They agree on its sign, and span 0.21 eV (2% of ωB97M-V's).", "of_which_eV": {"zero-point": -0.11, "spin–orbit": 0.0}, "dissociation_energy_of_Nb(NEt2)2⁺_into_these_in_ωB97M-V_eV": 3.75}, {"dissociative ionisation": "e⁻ + Nb(NEt2)2 → Nb(NEt2) + NEt2⁺ (rearranged) + 2 e⁻", "eV": {"ωB97M-V": 8.76, "PBE0-D3(BJ)": 8.72, "r²SCAN-D4": 8.72, "B2GP-PLYP-D3(BJ)": 8.91}, "agreement": "They agree on its sign, and span 0.19 eV (2% of ωB97M-V's).", "of_which_eV": {"zero-point": 0.03, "spin–orbit": 0.0}, "dissociation_energy_of_Nb(NEt2)2⁺_into_these_in_ωB97M-V_eV": 3.29}, {"dissociative attachment": "e⁻ + Nb(NEt2)2 → Nb(NEt2)⁻ + NEt2", "eV": {"ωB97M-V": 3.06, "PBE0-D3(BJ)": 3.19, "r²SCAN-D4": 3.13, "B2GP-PLYP-D3(BJ)": 3.37}, "agreement": "They agree on its sign, and span 0.31 eV (10% of ωB97M-V's).", "of_which_eV": {"zero-point": -0.12, "spin–orbit": 0.0}, "dissociation_energy_of_Nb(NEt2)2⁻_into_these_in_ωB97M-V_eV": 3.38}, {"dissociative attachment": "e⁻ + Nb(NEt2)2 → Nb(NEt2) + NEt2⁻", "eV": {"ωB97M-V": 3.01, "PBE0-D3(BJ)": 2.97, "r²SCAN-D4": 2.86, "B2GP-PLYP-D3(BJ)": 3.17}, "agreement": "They agree on its sign, and span 0.31 eV (10% of ωB97M-V's).", "of_which_eV": {"zero-point": -0.18, "spin–orbit": 0.0}, "dissociation_energy_of_Nb(NEt2)2⁻_into_these_in_ωB97M-V_eV": 3.32}, {"ion pair": "e⁻ + Nb(NEt2)2 → Nb(NEt2)⁻ + NEt2⁺ (rearranged) + e⁻", "eV": {"ωB97M-V": 8.16, "PBE0-D3(BJ)": 8.36, "r²SCAN-D4": 8.39, "B2GP-PLYP-D3(BJ)": 8.44}, "agreement": "They agree on its sign, and span 0.28 eV (3% of ωB97M-V's).", "of_which_eV": {"zero-point": 0.01, "spin–orbit": 0.0}}]}], "notes": ["In ωB97M-V the lowest dissociative ionisation here is e⁻ + Nb(NEt2)2 → Nb(NEt2) + NEt2⁺ (rearranged) + 2 e⁻, at 8.76 eV. It's the lowest in the other methods too.", "In ωB97M-V the lowest dissociative attachment here is e⁻ + Nb(NEt2)2 → Nb(NEt2) + NEt2⁻, at 3.01 eV. It's the lowest in the other methods too."]}, "structures": [{"species": "Nb(NEt2)2", "spin": "quartet", "⟨S²⟩_in_ωB97M-V": 3.76, "spins_relaxed": ["doublet", "quartet"], "electronic_energies_of_other_low_spins_over_this_one_eV": {"doublet": {"ωB97M-V": 0.31, "PBE0-D3(BJ)": 0.49, "r²SCAN-D4": 0.45, "B2GP-PLYP-D3(BJ)": 0.41, "note": "This is a mixture of spins (⟨S²⟩ is 1.20 in ωB97M-V), so the pure doublet's gap may differ much."}}, "starts_relaxed": {"by the learned potential": 130, "by DFT": 5}, "in_ωB97X-D3(BJ)": {"parts": [{"part": "Nb", "count": 1, "Hirshfeld_charge_e": 0.31, "Hirshfeld_spin": 2.72}, {"part": "NEt2", "count": 2, "distances_Å": {"Nb–N": 1.979}, "Hirshfeld_charge_e": -0.16, "Hirshfeld_spin": 0.14}], "angles_degrees": {"N–Nb–N": [141]}, "zero_point_energy_eV": 7.553, "atoms_Å": "Nb 0.000 0.000 0.000; C -0.997 3.169 1.698; C 0.092 2.099 1.618; N -0.358 0.730 1.804; C -0.831 0.380 3.123; C -1.168 -1.102 3.204; H -1.804 2.948 0.981; H -1.437 3.209 2.706; H -0.588 4.167 1.471; H 0.919 2.343 2.314; H 0.560 2.166 0.596; H -0.055 0.632 3.874; H -1.727 0.972 3.394; H -0.291 -1.714 2.940; H -1.492 -1.379 4.219; H -1.980 -1.352 2.505; C -2.726 -2.278 -0.481; C -1.563 -2.461 -1.445; N -0.522 -1.495 -1.187; C 0.607 -1.496 -2.102; C 1.504 -2.733 -2.042; H -3.537 -2.990 -0.700; H -2.396 -2.443 0.557; H -3.131 -1.256 -0.551; H -1.176 -3.495 -1.356; H -1.919 -2.354 -2.490; H 1.245 -0.602 -1.856; H 0.273 -1.316 -3.144; H 1.865 -2.895 -1.015; H 0.955 -3.634 -2.357; H 2.375 -2.622 -2.708"}}, {"species": "Nb(NEt2)2⁺", "spin": "triplet", "⟨S²⟩_in_ωB97M-V": 2.02, "spins_relaxed": ["singlet", "triplet", "quintet"], "electronic_energies_of_other_low_spins_over_this_one_eV": {"singlet": {"ωB97M-V": 0.09, "PBE0-D3(BJ)": 0.14, "r²SCAN-D4": 0.16, "B2GP-PLYP-D3(BJ)": 0.1, "note": "This is a mixture of spins (⟨S²⟩ is 0.99 in ωB97M-V), so the pure singlet's gap may differ much. It's probably about twice as large."}}, "starts_relaxed": {"by the learned potential": 72, "by DFT": 7}, "in_ωB97X-D3(BJ)": {"parts": [{"part": "Nb", "count": 1, "Hirshfeld_charge_e": 0.69, "Hirshfeld_spin": 1.84}, {"part": "NEt2", "count": 1, "distances_Å": {"Nb–N": 1.926}, "Hirshfeld_charge_e": 0.19, "Hirshfeld_spin": 0.09}, {"part": "NEt2", "count": 1, "distances_Å": {"Nb–N": 1.903}, "Hirshfeld_charge_e": 0.12, "Hirshfeld_spin": 0.07}], "angles_degrees": {"N–Nb–N": [122]}, "zero_point_energy_eV": 7.616, "atoms_Å": "Nb 0.000 0.000 0.000; C 2.111 -0.327 2.727; C 2.258 -1.423 1.690; N 1.399 -1.215 0.527; C 1.582 -2.226 -0.521; C 0.715 -1.881 -1.734; H 1.073 -0.257 3.089; H 2.756 -0.536 3.593; H 2.412 0.648 2.313; H 3.304 -1.479 1.340; H 2.017 -2.407 2.129; H 1.323 -3.230 -0.144; H 2.642 -2.246 -0.824; H 0.946 -0.863 -2.128; H -0.371 -1.975 -1.529; H 0.909 -2.556 -2.579; C -1.059 2.066 3.534; C -0.279 2.267 2.239; N -0.667 1.330 1.187; C -2.050 1.400 0.697; C -2.462 2.744 0.108; H -0.672 2.742 4.311; H -0.960 1.032 3.899; H -2.130 2.287 3.410; H 0.796 2.132 2.413; H -0.411 3.296 1.865; H -2.756 1.063 1.473; H -2.167 0.613 -0.109; H -3.458 2.672 -0.352; H -2.514 3.513 0.892; H -1.745 3.083 -0.656"}}, {"species": "Nb(NEt2)2⁻", "spin": "triplet", "⟨S²⟩_in_ωB97M-V": 2.09, "spins_relaxed": ["singlet", "triplet", "quintet"], "electronic_energies_of_other_low_spins_over_this_one_eV": {"quintet": {"ωB97M-V": 0.36, "PBE0-D3(BJ)": 0.15, "r²SCAN-D4": 0.09, "B2GP-PLYP-D3(BJ)": 0.19}, "singlet": {"ωB97M-V": 0.36, "PBE0-D3(BJ)": 0.29, "r²SCAN-D4": 0.13, "B2GP-PLYP-D3(BJ)": 0.01, "note": "This is a mixture of spins (⟨S²⟩ is 0.98 in ωB97M-V), so the pure singlet's gap may differ much. It's probably about twice as large."}}, "starts_relaxed": {"by the learned potential": 102, "by DFT": 7}, "in_ωB97X-D3(BJ)": {"parts": [{"part": "Nb", "count": 1, "Hirshfeld_charge_e": -0.06, "Hirshfeld_spin": 1.91}, {"part": "NEt2", "count": 2, "distances_Å": {"Nb–N": 2.014}, "Hirshfeld_charge_e": -0.47, "Hirshfeld_spin": 0.04}], "angles_degrees": {"N–Nb–N": [142]}, "zero_point_energy_eV": 7.496, "atoms_Å": "Nb 0.000 0.000 0.000; C -0.758 3.082 2.052; C 0.283 1.982 1.815; N -0.207 0.624 1.904; C -0.627 0.197 3.210; C -0.988 -1.283 3.225; H -1.597 2.961 1.350; H -1.160 3.044 3.079; H -0.315 4.083 1.901; H 1.153 2.142 2.490; H 0.697 2.128 0.783; H 0.184 0.385 3.951; H -1.504 0.778 3.572; H -0.132 -1.889 2.885; H -1.282 -1.610 4.238; H -1.822 -1.481 2.535; C -2.964 -1.968 -0.619; C -1.819 -2.211 -1.595; N -0.693 -1.365 -1.308; C 0.396 -1.426 -2.258; C 1.163 -2.753 -2.307; H -3.834 -2.602 -0.862; H -2.642 -2.190 0.411; H -3.268 -0.910 -0.645; H -1.545 -3.289 -1.556; H -2.177 -2.031 -2.634; H 1.131 -0.624 -1.985; H 0.055 -1.155 -3.282; H 1.549 -2.999 -1.306; H 0.516 -3.582 -2.641; H 2.015 -2.689 -3.007"}}], "notes_on_the_results": {"doubts": ["In the reference determinant of B2GP-PLYP-D3(BJ), Nb(NEt2)2⁻ is a mixture of spins (⟨S²⟩ is 2.73, against 2.00 for a pure triplet), which makes B2GP-PLYP-D3(BJ) less sure.", "In the reference determinant of B2GP-PLYP-D3(BJ), Nb(NEt2)⁻ is a mixture of spins (⟨S²⟩ is 4.11, against 3.75 for a pure quartet), which makes B2GP-PLYP-D3(BJ) less sure.", "In the reference determinant of B2GP-PLYP-D3(BJ), Nb(NEt2)2⁻ at the neutral's structure is a mixture of spins (⟨S²⟩ is 2.78, against 2.00 for a pure triplet), which makes B2GP-PLYP-D3(BJ) less sure.", "In B2GP-PLYP-D3(BJ), Nb(NEt2)2⁻ at the neutral's structure slid away from the electronic state that it started in."]}, "run_times": ["search over shapes, conformers and spins, with the learned potential OrbMol-v2, 2 runs (16 to 31 atoms): 143 to 352 s each on 4 vCPUs (AMD EPYC).", "ωB97X-D3(BJ) relaxations of a neutral species, with its vibrations, and its single points in four functionals and with spin–orbit coupling, and its ions at that structure, its Hartree–Fock orbitals and its dipole in small fields, in PySCF (31 atoms): 5,355 s on 16 vCPUs (AMD EPYC).", "search over the ions' shapes, conformers and spins, with the learned potential OrbMol-v2, 3 runs (15 to 31 atoms): 84 to 502 s each on 4 vCPUs (AMD EPYC).", "ωB97X-D3(BJ) relaxations of a cation, with its vibrations, and its single points in four functionals and with spin–orbit coupling, in PySCF (31 atoms): 3,924 s on 16 vCPUs (AMD EPYC).", "ωB97X-D3(BJ) relaxations of an anion, with its vibrations, and its single points in four functionals and with spin–orbit coupling, in PySCF (31 atoms): 4,563 s on 16 vCPUs (AMD EPYC).", "ωB97X-D3(BJ) relaxations of a neutral species, with its vibrations, and its single points in four functionals and with spin–orbit coupling, and its ions at that structure, its Hartree–Fock orbitals and its dipole in small fields, in PySCF (16 atoms): 1,234 s on 8 vCPUs (AMD EPYC).", "ωB97X-D3(BJ) relaxations of a cation, with its vibrations, and its single points in four functionals and with spin–orbit coupling, in PySCF (16 atoms): 1,189 s on 8 vCPUs (AMD EPYC).", "ωB97X-D3(BJ) relaxations of an anion, with its vibrations, and its single points in four functionals and with spin–orbit coupling, in PySCF (16 atoms): 1,433 s on 8 vCPUs (AMD EPYC).", "ωB97X-D3(BJ) relaxations of a cation, with its vibrations, and its single points in four functionals and with spin–orbit coupling, in PySCF, 2 runs (15 to 16 atoms): 371 to 473 s each on 4 vCPUs (AMD EPYC).", "ωB97X-D3(BJ) relaxations of a neutral species, with its vibrations, and its single points in four functionals and with spin–orbit coupling, and its ions at that structure, its Hartree–Fock orbitals and its dipole in small fields, in PySCF (15 atoms): 705 s on 4 vCPUs (AMD EPYC).", "ωB97X-D3(BJ) relaxations of an anion, with its vibrations, and its single points in four functionals and with spin–orbit coupling, in PySCF (15 atoms): 432 s on 4 vCPUs (AMD EPYC)."]}